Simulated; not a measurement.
{"material": "amorphous Si₇₀P₁₆Ca₁₄ oxide", "nominal_atomic_percent": {"Ca": 4.76, "O": 65.99, "P": 5.44, "Si": 23.81}, "how_its_cells_were_made": "The learned potential PET-MAD-S 1.6 cooled 6 melts of about 100 atoms (starting temperature 4200 to 4500 K) at 92 to 98 K/ps, with its pressure corrected to DFT's, to 45% of their starting temperature, and then to 300 K in a few ps. VASP, in r²SCAN+rVV10 without spin, then relaxed each glass's atoms and volume at 0 K. Springs kept the hot anions from pairing. So fast a quench leaves more disorder than a real glass has, and the composition may really crystallise or unmix.", "cell": "Number 1 of 6. One cell's values scatter about the glass's.", "atoms_in_the_cell": {"Ca": 5, "O": 68, "P": 6, "Si": 24}, "structure": {"method": "A learned potential's quench, last relaxed in r²SCAN+rVV10 by our DFT code.", "cubic_cell_side_angstrom": 11.19, "positions_angstrom": {"Ca": [[5.91, 10.15, 1.61], [4.06, 9.29, 4.67], [8.6, 0.95, 0.96], [0.96, 3.57, 1.14], [5.03, 3.96, 2.63]], "O": [[1.07, 5.95, 2.28], [0.58, 4.98, 4.68], [5.39, 11.14, 10.71], [3.06, 7.84, 1.88], [7.25, 4.2, 6.11], [6.12, 1.74, 6.19], [4.25, 0.12, 5.79], [9.46, 3.76, 8.54], [1.32, 0.69, 1.38], [7.55, 1.23, 9.98], [9.89, 6.49, 3.55], [3.46, 10.16, 1.6], [3.39, 5.74, 3.43], [3.09, 5.38, 9.39], [7.68, 10.22, 0.09], [7.55, 5.73, 8.95], [6.74, 10.36, 8.58], [4.21, 9.77, 8.11], [10.92, 1.48, 7.86], [10.85, 8.78, 6.07], [1.73, 2.63, 5.27], [10.34, 10.63, 0.65], [6.79, 2.95, 3.63], [0.98, 7.57, 4.33], [3.28, 5.47, 0.75], [5.21, 5.97, 10.24], [3.89, 7.21, 5.43], [3.25, 7.6, 10.64], [6.61, 3.03, 8.3], [5.73, 5.96, 2.18], [6.42, 1.37, 1.72], [9.64, 5.65, 10.38], [1.25, 3.75, 10.23], [5.84, 8.08, 0.78], [7.79, 7.3, 2.17], [2.02, 9.45, 5.45], [5.91, 0.58, 4.0], [5.75, 8.36, 3.22], [1.5, 7.3, 6.85], [8.31, 8.59, 4.38], [2.82, 4.85, 5.7], [8.32, 0.89, 3.23], [10.39, 10.13, 8.31], [6.0, 7.9, 8.63], [7.15, 6.77, 5.79], [10.76, 3.5, 6.23], [1.15, 8.99, 0.91], [1.75, 10.73, 8.02], [2.65, 3.27, 2.76], [1.37, 4.41, 7.59], [10.5, 2.05, 0.62], [10.0, 8.72, 2.28], [0.79, 6.27, 9.58], [2.84, 0.78, 3.41], [10.32, 8.06, 10.89], [0.61, 0.48, 10.02], [7.76, 3.73, 10.57], [10.04, 7.48, 8.38], [4.29, 2.42, 4.66], [5.45, 5.63, 7.5], [2.82, 9.9, 10.4], [5.16, 5.13, 4.95], [3.54, 0.94, 9.3], [5.31, 2.61, 10.48], [6.1, 9.13, 6.25], [8.62, 2.05, 6.81], [3.67, 1.45, 0.85], [8.47, 8.84, 6.95]], "P": [[6.19, 7.39, 2.08], [3.69, 6.15, 10.55], [6.98, 1.55, 3.14], [5.08, 1.19, 5.22], [1.16, 8.27, 5.79], [3.71, 5.81, 4.99]], "Si": [[2.67, 6.33, 2.11], [2.82, 0.45, 1.82], [3.07, 10.58, 8.95], [6.06, 6.32, 8.84], [10.01, 2.72, 7.38], [10.74, 9.06, 0.88], [8.64, 4.7, 9.58], [7.51, 8.35, 5.77], [1.13, 4.06, 5.96], [2.71, 2.32, 4.04], [2.74, 8.92, 0.57], [10.52, 6.9, 9.8], [6.27, 5.47, 6.11], [0.12, 0.71, 0.31], [6.91, 10.89, 10.09], [0.28, 6.23, 3.77], [0.3, 0.12, 8.49], [5.73, 9.3, 7.87], [4.41, 1.26, 10.61], [6.79, 2.66, 9.84], [8.99, 7.79, 3.13], [10.0, 8.8, 7.45], [7.2, 2.77, 6.82], [1.49, 4.85, 9.13]]}}, "density": {"method": "The volume that VASP's r²SCAN+rVV10 gave after the learned potential's quench.", "known_error": "It was 4% from the measured density (root mean square) in 45 oxide glasses and dense films.", "g_per_cm3": 2.55}, "thermal_conductivity": {"method": "Calculated by the harmonic theory of Allen and Feldman, in r²SCAN+rVV10 without spin, by our plane-wave PAW DFT code. That relaxed the cell's atoms again at its volume, to 0.003 eV/Å, and found its force constants by perturbation theory, at 500 eV and Γ. They were interpolated to 4×4×4 wavevectors, with the long-ranged forces of the Born charges. A mode's diffusivity sums its couplings to the others by the heat flux, and we gave that sum's delta function a Gaussian's standard deviation of 1.4 meV, which is four spacings of the lower half of the modes. The modes have Bose–Einstein statistics, and the structure is frozen at every temperature. Anharmonicity, the long free paths of sound waves, any electrons' heat and a film's interfaces are left out.", "known_error": "It usually reads low, and it failed its check on films. For about 55 bulk oxide glasses at room temperature, it gave a median 0.8 of the measured value, and 0.65 to 1.1 for eight in ten. About a quarter of those were measured as diffusivities, which we multiplied by our own heat capacities. For 19 oxide and nitride films the median was 0.8 too, but that range was 0.5 to 1.6, and it predicted the changes between one laboratory's films no better than assuming none. In–Zn and In–Ga–Zn oxides read 0.45 to 0.75, and no oxide of Hf or Zr could be checked. Other temperatures are nearly unchecked, and the cold values can be much lower still, as Si₃N₄'s was at 100 K.", "at_300_k_w_per_m_k": 0.879, "along_x_y_and_z_at_300_k_w_per_m_k": [0.981, 0.831, 0.826], "by_temperature_w_per_m_k": {"100 K": 0.43, "150 K": 0.602, "200 K": 0.724, "250 K": 0.813, "300 K": 0.879, "400 K": 0.97, "500 K": 1.03, "600 K": 1.06}}, "dielectric_response": {"method": "Perturbation theory in r²SCAN+rVV10 by our DFT code, on a shifted 2×2×2 mesh, with the ions' part from the harmonic modes at Γ. One soft mode can dominate that part in a cell.", "known_error": "These weren't themselves checked against measurements. In 356 oxide cells both constants were a median 2% above those of a method in VASP, whose static constant erred by about 25% against measured oxides. That one was 1.6 to 1.8 times too high for five of nine films with much La or Zr, and only 0.4 to 0.6 of the four highest measured constants, those of Nb₂O₅, SrTa₂O₆, LaLuO₃ and a bismuth borate.", "electronic_dielectric_constant": 2.37, "static_dielectric_constant": 5.37, "mean_born_charges_e": {"Ca": 2.34, "O": -1.64, "P": 3.35, "Si": 3.32}}, "run_times": ["r²SCAN+rVV10 relaxation, perturbation theory with a field and Allen–Feldman sums in our DFT code (103 atoms): 426 s on 16 vCPUs (AMD EPYC)."]}